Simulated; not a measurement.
{"material": "amorphous SiO₂/largely crystalline HfO₂ with an oxide layer of 50% Tm and 50% Y", "family": "dipole layers between amorphous silica and largely crystalline hafnia", "design": {"dopant": "Y", "codopant": "Tm", "share": 50}, "added_cations_1e14_per_cm2": {"Tm": 3.63, "Y": 3.63}, "method": "Learned potentials made this structure. NEP89 quenched the two films, and PET-MAD relaxed them, and then, with every mass set to 25 u, melted the middle of the stack at 5000 K, held it at 3200 K for 4.5 ps, cooled it to 1400 K in 9 ps and then to 100 K, and relaxed it. r²SCAN in our DFT code at 500 eV (PAW, Γ point, dipole correction) then relaxed it for up to 12 steps, towards 0.12 eV/Å. Atoms tagged 0 stayed where the potentials put them, and those tagged 2 moved as one body. The undoped stacks' and crystalline oxides' values were calculated beforehand in our DFT code, with the same PAW files. A threshold shift is the vacuum step of a blank, which is the same stack with a layer of HfO₂, less this stack's. The learned potential is poor for open 4f shells, so it melted Lu in place of Tm, and only the DFT relaxation tells the two apart. There Tm is trivalent, with its 4f electrons held in the core, so their levels are left out of the gap.", "check_against_measurements": "This method missed its check: for six elements, differences between mean shifts were 0.32 V off, where 0.25 was allowed and predicting no change gives 0.44. That supports a large change's direction, and not its size. The other quantities are unchecked. No measured shift was compared for Tm. Measured with Y alone, in other stacks: −0.14 V for 0.1 nm of its oxide, and −0.22 V for 0.7 nm (Zheng et al., IEEE Transactions on Electron Devices, 2022).", "limits": "There is no silicon channel, gate metal or fixed charge, and the layer was put at the interface by hand. The potentials have no explicit long-range electrostatics. PET-MAD's energies favour large dipoles more than r²SCAN's do, so it probably exaggerates differences between layers. The slab's free faces can set its gap. The melt's height is fixed by an assumed volume for each oxide, which the added thickness mostly repeats.", "note": "This is one small glass. Its step scatters from glass to glass by 0.6 to 1.2 V, depending on the layer, so only the mean of many is a prediction. A state's shares are as our DFT code divides it among the atoms, and another division would give other shares.", "caution": "Some of these results are doubtful; see the notes after them.", "zero_of_the_shifts": "The blank only adds HfO₂ to HfO₂, which should shift nothing, yet its vacuum step lies 0.26 ± 0.05 V from that of the stack with no layer, for an unknown cause. So the zero of these shifts is unsure by about that much, and those from the blank were mostly more negative than the measured ones.", "threshold_shift_of_all_cells_V": {"mean": -0.305, "standard_error": 0.077, "cells": 127, "mean_from_the_stack_with_no_layer": -0.043}, "r2SCAN": {"vacuum_step_hafnia_less_silica_eV": -1.423, "slab_gap_eV": 4.031, "highest_filled_state_shares": {"Si": 0.03, "O": 0.95, "Hf": 0.0, "Y": 0.02, "Tm": 0.0}, "lowest_empty_state_shares": {"Si": 0.0, "O": 0.48, "Hf": 0.5, "Y": 0.01, "Tm": 0.01}, "threshold_shift_V": -0.117, "largest_force_left_eV_per_angstrom": 0.507, "dopants": {"Tm": {"effective_coordination_number": 5.27, "oxygen_bond_angstrom": 2.204, "share_of_its_oxygens_on_Si": 0.75, "share_of_its_oxygens_on_Hf": 0.31}, "Y": {"effective_coordination_number": 5.5, "oxygen_bond_angstrom": 2.281, "share_of_its_oxygens_on_Si": 0.38, "share_of_its_oxygens_on_Hf": 0.71}}, "Si_O_Si_bridges": 37, "oxygens_on_one_Si": 22, "O_O_bonds": 0}, "structure_from_the_learned_potentials": {"cell_angstrom": [10.5, 10.5, 30.0], "elements": "Si O Si O O O O Si Si Si O Si Si O O O O O Si O O O Si Si O O Si O O Si Si O Si O O O O O Si O O Si O O O O O Si Si O O O O Si Si O O O O O O Si Si O O O O Si O Si O O O Hf Hf O Hf Hf O Hf Hf O O O O O O O O O Hf Hf Hf O O O O O O O Hf Hf Hf Hf O O O O Hf O O O Hf O O Hf O O O O O Hf O O O O O Hf O O O O Hf O Hf Hf Hf Hf O O O O O Hf Y O Y Y Tm O Tm Tm O O O O O Y O O O O Tm O", "tags": "11111001000011011001110101010110000100111000010100101100000111001011101122211121121121111122211112121112121211111212221211212212111211111211122111111111111111111111", "positions_angstrom": [[6.486, 6.644, 10.041], [9.865, 10.162, 15.662], [1.829, 4.182, 10.957], [1.935, 2.456, 14.929], [7.07, 0.709, 9.76], [4.228, 0.771, 6.304], [3.615, 0.023, 8.659], [10.25, 6.085, 10.39], [8.544, 1.323, 6.42], [1.654, 8.799, 6.924], [7.317, 7.693, 6.401], [6.32, 3.353, 6.456], [7.353, 4.642, 16.425], [7.224, 3.297, 10.181], [10.498, 6.438, 8.845], [8.006, 3.788, 12.646], [9.291, 4.778, 10.419], [3.289, 8.769, 6.755], [4.272, 9.977, 7.274], [6.424, 8.167, 10.426], [10.135, 1.426, 12.358], [1.662, 9.019, 19.492], [1.027, 1.058, 6.135], [6.299, 2.18, 9.486], [3.034, 5.487, 8.321], [4.575, 2.97, 16.497], [7.544, 6.204, 7.044], [9.828, 7.242, 11.467], [8.376, 9.32, 8.284], [4.703, 1.437, 11.787], [7.921, 4.355, 11.146], [3.107, 3.1, 7.43], [0.102, 6.146, 7.266], [7.594, 2.522, 5.871], [7.888, 10.376, 6.004], [6.221, 1.155, 12.281], [9.104, 5.886, 6.737], [1.35, 9.315, 8.466], [3.629, 9.975, 16.155], [9.625, 10.422, 10.31], [1.142, 5.646, 11.023], [2.081, 4.222, 7.965], [1.308, 1.248, 7.741], [0.946, 4.78, 6.958], [2.177, 1.953, 5.357], [1.449, 3.487, 12.364], [8.712, 1.345, 8.064], [4.94, 7.506, 14.703], [7.343, 9.203, 7.004], [6.665, 4.953, 6.464], [4.881, 2.09, 10.285], [1.139, 9.95, 5.877], [4.101, 10.422, 11.707], [3.598, 5.899, 9.828], [8.544, 0.18, 9.188], [5.803, 9.532, 7.396], [6.145, 2.661, 7.934], [0.892, 7.412, 6.616], [7.179, 6.339, 8.623], [7.608, 3.084, 17.085], [1.461, 3.647, 9.419], [0.313, 0.4, 11.305], [2.012, 0.276, 8.852], [4.918, 3.121, 5.619], [3.372, 4.629, 10.862], [10.025, 1.533, 5.775], [1.564, 0.792, 10.31], [10.405, 7.018, 13.038], [5.176, 5.816, 9.739], [3.613, 2.255, 6.13], [3.174, 7.348, 10.358], [6.568, 7.516, 14.832], [2.104, 9.599, 22.794], [9.11, 7.928, 23.924], [0.371, 5.491, 22.316], [1.274, 7.712, 16.606], [9.217, 2.598, 21.792], [8.883, 1.5, 16.37], [9.12, 4.502, 22.821], [5.733, 1.799, 17.614], [5.277, 7.498, 19.946], [7.361, 6.683, 24.052], [2.724, 10.191, 17.474], [4.688, 8.18, 13.244], [5.608, 1.536, 23.498], [9.419, 9.588, 19.705], [3.983, 8.772, 20.508], [7.542, 5.964, 20.264], [6.026, 2.823, 19.386], [2.18, 1.787, 19.736], [3.851, 0.2, 23.331], [7.352, 0.2, 23.343], [5.608, 7.936, 23.918], [0.281, 6.503, 20.424], [3.87, 3.537, 21.34], [1.756, 5.799, 18.322], [8.885, 2.277, 19.736], [3.863, 9.122, 24.634], [7.038, 8.637, 19.844], [9.111, 1.532, 23.514], [0.675, 3.938, 14.209], [2.909, 6.621, 16.721], [3.229, 0.003, 19.605], [3.871, 5.495, 22.314], [3.901, 6.023, 20.416], [2.11, 1.536, 23.496], [9.518, 7.522, 18.087], [2.099, 7.029, 22.117], [7.671, 4.075, 19.208], [3.881, 0.993, 21.459], [1.234, 5.101, 15.787], [5.028, 0.418, 18.883], [2.136, 2.542, 21.731], [5.621, 4.508, 22.811], [7.397, 3.622, 21.319], [0.35, 0.198, 23.341], [5.601, 7.028, 22.112], [3.86, 6.681, 24.055], [7.159, 5.813, 11.354], [0.356, 9.118, 24.643], [8.792, 5.364, 15.965], [7.74, 0.07, 19.666], [7.35, 9.121, 24.643], [6.607, 4.551, 15.035], [2.12, 4.506, 22.813], [0.361, 6.677, 24.061], [7.288, 0.991, 21.44], [7.376, 5.492, 22.314], [0.41, 3.685, 21.113], [4.132, 8.454, 15.885], [9.608, 4.554, 18.42], [5.609, 9.601, 22.782], [3.83, 2.02, 14.92], [3.972, 7.297, 18.306], [10.432, 5.953, 17.173], [8.995, 7.578, 20.027], [5.583, 2.62, 21.674], [2.107, 7.931, 23.923], [2.846, 0.039, 14.83], [7.548, 0.873, 15.061], [0.312, 1.241, 21.606], [9.113, 7.025, 22.116], [9.104, 9.595, 22.797], [2.198, 7.15, 19.921], [0.401, 9.471, 17.716], [1.001, 9.872, 12.345], [2.787, 8.512, 12.06], [0.778, 0.595, 14.221], [8.071, 9.172, 14.798], [4.081, 2.322, 12.99], [6.108, 9.45, 11.97], [8.065, 1.608, 13.126], [9.797, 2.525, 14.814], [10.065, 5.412, 13.366], [1.417, 7.393, 13.316], [4.894, 0.5, 16.083], [9.248, 7.605, 14.028], [0.41, 2.821, 18.948], [10.461, 1.229, 17.612], [4.127, 6.181, 15.143], [7.53, 0.593, 17.765], [7.944, 9.852, 12.913], [7.877, 5.752, 13.868], [6.799, 5.293, 17.799]]}, "structure_after_r2SCAN": {"cell_angstrom": [10.5, 10.5, 30.0], "elements": "Si O Si O O O O Si Si Si O Si Si O O O O O Si O O O Si Si O O Si O O Si Si O Si O O O O O Si O O Si O O O O O Si Si O O O O Si Si O O O O O O Si Si O O O O Si O Si O O O Hf Hf O Hf Hf O Hf Hf O O O O O O O O O Hf Hf Hf O O O O O O O Hf Hf Hf Hf O O O O Hf O O O Hf O O Hf O O O O O Hf O O O O O Hf O O O O Hf O Hf Hf Hf Hf O O O O O Hf Y O Y Y Tm O Tm Tm O O O O O Y O O O O Tm O", "tags": "11111001000011011001110101010110000100111000010100101100000111001011101122211121121121111122211112121112121211111212221211212212111211111211122111111111111111111111", "positions_angstrom": [[6.599, 6.714, 10.071], [9.84, 9.89, 15.674], [1.941, 4.17, 10.881], [1.936, 2.132, 14.751], [7.044, 0.669, 9.739], [4.228, 0.771, 6.304], [3.615, 0.023, 8.659], [10.271, 6.032, 10.381], [8.544, 1.323, 6.42], [1.654, 8.799, 6.924], [7.317, 7.693, 6.401], [6.32, 3.353, 6.456], [7.39, 4.377, 16.372], [7.249, 3.251, 10.131], [10.498, 6.438, 8.845], [8.115, 3.693, 12.58], [9.312, 4.724, 10.361], [3.289, 8.769, 6.755], [4.272, 9.977, 7.274], [6.846, 8.21, 10.498], [10.207, 1.471, 12.452], [2.001, 8.411, 19.291], [1.027, 1.058, 6.135], [6.307, 2.147, 9.462], [3.034, 5.487, 8.321], [4.754, 2.388, 16.338], [7.544, 6.204, 7.044], [9.828, 7.15, 11.489], [8.376, 9.32, 8.284], [4.775, 1.42, 11.757], [7.954, 4.288, 11.09], [3.107, 3.1, 7.43], [0.102, 6.146, 7.266], [7.594, 2.522, 5.871], [7.888, 10.376, 6.004], [6.295, 1.196, 12.299], [9.104, 5.886, 6.737], [1.35, 9.315, 8.466], [3.724, 9.486, 15.871], [9.602, 10.534, 10.351], [1.136, 5.558, 11.049], [2.081, 4.222, 7.965], [1.308, 1.248, 7.741], [0.946, 4.78, 6.958], [2.177, 1.953, 5.357], [1.618, 3.326, 12.198], [8.712, 1.345, 8.064], [4.973, 7.176, 14.326], [7.343, 9.203, 7.004], [6.665, 4.953, 6.464], [4.896, 2.096, 10.274], [1.139, 9.95, 5.877], [4.208, 10.395, 11.679], [3.537, 6.046, 9.788], [8.544, 0.18, 9.188], [5.803, 9.532, 7.396], [6.145, 2.661, 7.934], [0.892, 7.412, 6.616], [7.179, 6.339, 8.623], [7.761, 2.826, 16.964], [1.503, 3.625, 9.394], [0.33, 0.487, 11.305], [2.012, 0.276, 8.852], [4.918, 3.121, 5.619], [3.447, 4.734, 10.795], [10.025, 1.533, 5.775], [1.579, 0.834, 10.302], [10.416, 6.912, 13.051], [5.097, 6.305, 9.795], [3.613, 2.255, 6.13], [2.869, 7.421, 10.269], [6.574, 7.258, 14.626], [2.579, 8.892, 22.437], [9.585, 7.221, 23.567], [0.846, 4.784, 21.959], [1.488, 7.258, 16.48], [9.732, 1.885, 21.37], [9.237, 1.263, 16.546], [9.595, 3.795, 22.465], [6.138, 1.177, 17.107], [5.666, 6.407, 19.172], [7.836, 5.976, 23.695], [2.99, 9.678, 17.281], [4.775, 8.042, 12.966], [6.083, 0.829, 23.142], [9.502, 8.992, 19.526], [4.461, 7.912, 19.81], [8.034, 5.236, 19.968], [6.467, 2.063, 19.078], [2.64, 1.129, 19.412], [4.326, -0.506, 22.974], [7.827, -0.507, 22.986], [6.083, 7.23, 23.561], [0.726, 5.821, 20.069], [4.34, 2.809, 21.01], [2.006, 5.057, 17.896], [9.477, 1.921, 19.297], [4.338, 8.416, 24.277], [7.303, 7.705, 19.353], [9.586, 0.825, 23.158], [0.663, 3.565, 13.898], [2.988, 6.006, 16.191], [3.692, -0.743, 19.298], [4.346, 4.788, 21.958], [4.259, 5.242, 20.01], [2.585, 0.829, 23.14], [9.837, 7.05, 17.868], [2.574, 6.322, 21.761], [8.088, 3.386, 18.975], [4.376, 0.214, 21.08], [1.391, 4.764, 15.372], [5.554, -0.363, 18.471], [2.606, 1.826, 21.377], [6.096, 3.802, 22.454], [7.861, 2.881, 21.021], [0.825, -0.509, 22.984], [6.076, 6.321, 21.755], [4.335, 5.974, 23.698], [7.146, 5.711, 11.323], [0.831, 8.411, 24.286], [8.782, 5.167, 15.892], [7.569, -0.821, 19.357], [7.825, 8.414, 24.286], [6.664, 4.266, 14.975], [2.595, 3.799, 22.456], [0.836, 5.97, 23.704], [7.719, 0.269, 21.053], [7.851, 4.786, 21.957], [0.936, 3.004, 20.759], [4.102, 7.958, 15.547], [9.924, 4.0, 17.974], [6.084, 8.894, 22.425], [3.817, 1.619, 14.781], [4.225, 6.439, 17.752], [10.608, 5.513, 16.865], [9.328, 6.99, 19.785], [6.057, 1.912, 21.326], [2.582, 7.224, 23.566], [2.838, -0.341, 14.664], [7.474, 0.863, 15.384], [0.786, 0.524, 21.255], [9.588, 6.318, 21.759], [9.579, 8.888, 22.44], [2.599, 6.484, 19.512], [0.637, 9.035, 17.659], [0.953, 9.838, 12.254], [2.769, 8.548, 12.014], [0.742, 0.265, 14.237], [8.015, 9.003, 14.942], [4.1, 2.25, 12.965], [6.233, 9.471, 11.963], [8.065, 1.595, 13.369], [9.8, 2.262, 14.842], [10.145, 5.285, 13.348], [1.395, 7.426, 13.317], [5.038, -0.077, 15.714], [9.232, 7.466, 14.045], [1.132, 2.606, 18.543], [11.094, 0.94, 17.257], [4.202, 5.783, 14.53], [8.02, 0.012, 17.643], [7.966, 9.9, 13.141], [7.903, 5.584, 13.825], [6.816, 4.976, 17.777]]}, "notes_on_the_results": {"known_limit": "Where our DFT code holds a lanthanide's 4f shell in the core, it uses pslibrary's PAW files with an added f projector. That projector was set by agreement with VASP, so a repeat in VASP isn't wholly independent. "}, "run_times": ["melt and quench of 2 cells with the learned potential PET-MAD, 64 runs (164 atoms): 2,358 to 5,002 s each on 4 vCPUs (AMD EPYC, Intel Xeon).", "r²SCAN relaxation in our DFT code, 128 runs (164 atoms): 153 to 1,364 s each on 16 vCPUs (AMD EPYC, Intel Xeon).", "HSE06 single point in our DFT code, 4 runs (164 atoms): 832 to 1,126 s each on 16 vCPUs (AMD EPYC, Intel Xeon)."]}